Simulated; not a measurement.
{"material": "Cd(0001) on PtSi(210) (MnP structure)", "family": "metal films on silicides and a germanide", "design": {"metal": "Cd(0001)", "substrate": "PtSi(210)"}, "interface": "Cd(0001) on PtSi(210) (MnP structure)", "metal_structure": "hcp", "model": "A clean film on a clean face, at 0 K. It is strained to a common cell with at least six of its atoms to a layer, and never to a smaller one or a multiple of that, even where the two lattices match, so it usually meets the face at many different sites. The work of adhesion is the work to part them, or twice the metal's surface energy if that is less. The contact angle follows from it by the Young–Dupré equation.", "method": "r²SCAN+rVV10 with PAW at 450 eV, in the DFT code. The learned potential PET-MAD searched for the face's reconstruction and the film's placing, and DFT relaxed the lowest that it found, with the ceramic's lower half held and the film's outer layers rigid. There is no dipole correction. Each material's crystal and surface energy, and an insulator's band edges, were calculated once beforehand, and aren't among this design's timed runs.", "check_against_measurements": {"summary": "No measurement of wetting was found for these crystals, so the values are unchecked. On insulating oxides and halides, the same method's changes were 0.73 J/m² off, against 0.84 for predicting none.", "properties": {}}, "caution": "Some of these results are doubtful; see the notes after them.", "work_of_adhesion_J_per_m2": 0.92, "work_to_part_J_per_m2": 1.63, "work_to_part_before_sides_relax_J_per_m2": 2.17, "work_to_part_by_PET_MAD_J_per_m2": 1.22, "given_back_as_sides_relax_J_per_m2": {"film": 0.42, "ceramic": 0.13}, "contact_angle_degrees": 0, "metal_surface_energy_J_per_m2": 0.46, "ceramic_surface_energy_mean_of_both_faces_J_per_m2": 1.63, "first_layer_above_highest_ceramic_atom_angstrom": 1.79, "first_layer_to_nearest_ceramic_atom": {"Cd–Si": {"least_angstrom": 2.63, "mean_angstrom": 2.95, "film_atoms": 14, "film_atoms_near_the_least": 9, "near_means_within_angstrom": 0.35}, "Cd–Pt": {"least_angstrom": 2.76, "mean_angstrom": 3.0, "film_atoms": 14, "film_atoms_near_the_least": 12, "near_means_within_angstrom": 0.35}}, "in_the_top_angstrom_of_a_cell_of_the_bare_face": "2 Si and 2 Pt", "area_angstrom2": 108.2, "film_principal_strains": [0.0491, -0.0345], "angle_as_laid_between_film_shortest_in_plane_bond_and_face_shortest_repeat_degrees": 0.0, "k_mesh": [4, 2, 1], "crystals": ["PtSi is indexed in Pnma, with a = 5.602 Å, b = 3.598 Å, c = 5.934 Å, as DFT relaxed it. It started from the Crystallography Open Database's entry 2106969, which PET-MAD relaxed first."], "structure_relaxed_by_PET_MAD": {"cell_angstrom": [[0.0, 5.934, 0.0], [-18.24, 0.0, 0.0], [0.0, 0.0, 29.621]], "elements": ["Si", "Si", "Si", "Si", "Pt", "Pt", "Pt", "Pt", "Pt", "Pt", "Pt", "Pt", "Si", "Si", "Si", "Si", "Si", "Si", "Si", "Si", "Pt", "Pt", "Pt", "Pt", "Pt", "Pt", "Pt", "Pt", "Si", "Si", "Si", "Si", "Si", "Si", "Si", "Si", "Pt", "Pt", "Pt", "Pt", "Pt", "Pt", "Pt", "Pt", "Si", "Si", "Si", "Si", "Si", "Si", "Si", "Si", "Pt", "Pt", "Pt", "Pt", "Pt", "Pt", "Pt", "Pt", "Si", "Si", "Si", "Si", "Cd", "Cd", "Cd", "Cd", "Cd", "Cd", "Cd", "Cd", "Cd", "Cd", "Cd", "Cd", "Cd", "Cd", "Cd", "Cd", "Cd", "Cd", "Cd", "Cd", "Cd", "Cd", "Cd", "Cd", "Cd", "Cd", "Cd", "Cd", "Cd", "Cd", "Cd", "Cd", "Cd", "Cd", "Cd", "Cd", "Cd", "Cd", "Cd", "Cd", "Cd", "Cd", "Cd", "Cd", "Cd", "Cd", "Cd", "Cd", "Cd", "Cd", "Cd", "Cd", "Cd", "Cd", "Cd", "Cd"], "positions_angstrom": [[-1.328, 3.705, 5.5], [-10.449, 3.705, 5.5], [-5.888, 5.193, 5.501], [-15.008, 5.193, 5.501], [-3.506, 4.781, 5.881], [-12.626, 4.781, 5.881], [-8.067, 4.117, 5.883], [-17.187, 4.117, 5.883], [-4.966, 1.045, 6.846], [-14.086, 1.045, 6.846], [-0.406, 1.92, 6.846], [-9.526, 1.92, 6.846], [-2.42, 0.64, 6.981], [-11.54, 0.64, 6.981], [-6.98, 2.326, 6.982], [-16.1, 2.326, 6.982], [-8.96, 5.568, 7.447], [-18.08, 5.568, 7.447], [-4.399, 3.331, 7.444], [-13.519, 3.331, 7.444], [-6.331, 4.703, 8.015], [-15.451, 4.703, 8.015], [-1.772, 4.196, 8.015], [-10.893, 4.196, 8.015], [-7.828, 1.145, 8.986], [-16.949, 1.145, 8.986], [-3.268, 1.822, 8.986], [-12.389, 1.822, 8.986], [-5.278, 0.489, 9.333], [-14.399, 0.489, 9.333], [-0.718, 2.478, 9.333], [-9.838, 2.478, 9.333], [-7.178, 3.406, 9.797], [-16.303, 3.399, 9.781], [-2.623, 5.501, 9.803], [-11.761, 5.489, 9.788], [-0.05, 4.79, 10.127], [-9.172, 4.784, 10.108], [-4.606, 4.122, 10.148], [-13.73, 4.114, 10.136], [-1.508, 1.194, 11.21], [-10.682, 1.193, 11.172], [-6.066, 1.779, 11.18], [-15.169, 1.786, 11.18], [-8.085, 0.429, 11.619], [-17.232, 0.469, 11.671], [-3.559, 2.535, 11.718], [-12.706, 2.509, 11.762], [-5.502, 5.37, 12.042], [-14.563, 5.401, 12.037], [-0.913, 3.498, 11.984], [-10.044, 3.51, 12.004], [-2.897, 4.819, 12.313], [-12.054, 4.793, 12.286], [-7.507, 4.081, 12.298], [-16.561, 4.101, 12.243], [-4.508, 1.117, 13.436], [-13.627, 1.097, 13.543], [-8.972, 1.822, 13.355], [-18.103, 1.9, 13.492], [-2.06, 0.69, 13.686], [-11.122, 0.626, 13.586], [-6.581, 2.43, 13.745], [-15.681, 2.429, 13.675], [-18.844, 6.526, 16.006], [-19.61, 9.885, 14.81], [-21.66, 8.044, 15.879], [-24.4, 6.677, 15.93], [-22.331, 10.678, 14.988], [-24.659, 9.712, 16.223], [-27.31, 8.709, 16.026], [-29.85, 7.405, 16.052], [-26.765, 11.288, 14.682], [-29.772, 10.178, 15.069], [-32.354, 8.876, 15.833], [-35.345, 9.121, 16.015], [-32.326, 11.708, 16.115], [-34.696, 11.62, 14.566], [-18.301, 7.711, 18.636], [-18.333, 10.643, 18.389], [-20.906, 9.368, 18.515], [-23.501, 8.028, 18.586], [-20.91, 6.358, 18.25], [-23.473, 11.018, 18.637], [-26.2, 9.847, 18.762], [-28.74, 8.414, 18.72], [-26.178, 6.824, 18.42], [-28.65, 11.312, 17.864], [-31.233, 10.157, 18.563], [-33.902, 8.961, 18.586], [-31.367, 7.19, 18.657], [-34.018, 11.932, 18.57], [-19.209, 6.317, 21.335], [-19.209, 9.284, 21.335], [-21.815, 8.013, 21.335], [-24.421, 6.741, 21.335], [-21.815, 10.98, 21.335], [-24.421, 9.708, 21.335], [-27.026, 8.437, 21.335], [-29.632, 7.165, 21.335], [-27.026, 11.404, 21.335], [-29.632, 10.132, 21.335], [-32.238, 8.861, 21.335], [-34.844, 7.589, 21.335], [-32.238, 11.828, 21.335], [-34.844, 10.556, 21.335], [-18.341, 7.73, 24.121], [-18.341, 10.697, 24.121], [-20.946, 9.426, 24.121], [-23.552, 8.154, 24.121], [-20.946, 6.459, 24.121], [-23.552, 11.121, 24.121], [-26.158, 9.85, 24.121], [-28.764, 8.578, 24.121], [-26.158, 6.882, 24.121], [-28.764, 11.545, 24.121], [-31.369, 10.273, 24.121], [-33.975, 9.002, 24.121], [-31.369, 7.306, 24.121], [-33.975, 11.969, 24.121]]}, "structure_relaxed_by_DFT": {"cell_angstrom": [[0.0, 5.934, 0.0], [-18.24, 0.0, 0.0], [0.0, 0.0, 29.621]], "elements": ["Si", "Si", "Si", "Si", "Pt", "Pt", "Pt", "Pt", "Pt", "Pt", "Pt", "Pt", "Si", "Si", "Si", "Si", "Si", "Si", "Si", "Si", "Pt", "Pt", "Pt", "Pt", "Pt", "Pt", "Pt", "Pt", "Si", "Si", "Si", "Si", "Si", "Si", "Si", "Si", "Pt", "Pt", "Pt", "Pt", "Pt", "Pt", "Pt", "Pt", "Si", "Si", "Si", "Si", "Si", "Si", "Si", "Si", "Pt", "Pt", "Pt", "Pt", "Pt", "Pt", "Pt", "Pt", "Si", "Si", "Si", "Si", "Cd", "Cd", "Cd", "Cd", "Cd", "Cd", "Cd", "Cd", "Cd", "Cd", "Cd", "Cd", "Cd", "Cd", "Cd", "Cd", "Cd", "Cd", "Cd", "Cd", "Cd", "Cd", "Cd", "Cd", "Cd", "Cd", "Cd", "Cd", "Cd", "Cd", "Cd", "Cd", "Cd", "Cd", "Cd", "Cd", "Cd", "Cd", "Cd", "Cd", "Cd", "Cd", "Cd", "Cd", "Cd", "Cd", "Cd", "Cd", "Cd", "Cd", "Cd", "Cd", "Cd", "Cd", "Cd", "Cd"], "positions_angstrom": [[-1.328, 3.705, 5.5], [-10.449, 3.705, 5.5], [-5.888, 5.193, 5.501], [-15.008, 5.193, 5.501], [-3.506, 4.781, 5.881], [-12.626, 4.781, 5.881], [-8.067, 4.117, 5.883], [-17.187, 4.117, 5.883], [-4.966, 1.045, 6.846], [-14.086, 1.045, 6.846], [-0.406, 1.92, 6.846], [-9.526, 1.92, 6.846], [-2.42, 0.64, 6.981], [-11.54, 0.64, 6.981], [-6.98, 2.326, 6.982], [-16.1, 2.326, 6.982], [-8.96, 5.568, 7.447], [-18.08, 5.568, 7.447], [-4.399, 3.331, 7.444], [-13.519, 3.331, 7.444], [-6.331, 4.703, 8.015], [-15.451, 4.703, 8.015], [-1.772, 4.196, 8.015], [-10.893, 4.196, 8.015], [-7.828, 1.145, 8.986], [-16.949, 1.145, 8.986], [-3.268, 1.822, 8.986], [-12.389, 1.822, 8.986], [-5.278, 0.489, 9.333], [-14.399, 0.489, 9.333], [-0.718, 2.478, 9.333], [-9.838, 2.478, 9.333], [-7.211, 3.413, 9.786], [-16.336, 3.409, 9.772], [-2.664, 5.488, 9.797], [-11.795, 5.48, 9.784], [-0.069, 4.79, 10.124], [-9.192, 4.783, 10.108], [-4.643, 4.114, 10.148], [-13.747, 4.113, 10.145], [-1.558, 1.202, 11.184], [-10.739, 1.208, 11.152], [-6.132, 1.749, 11.158], [-15.222, 1.776, 11.161], [-8.12, 0.406, 11.594], [-17.268, 0.469, 11.646], [-3.596, 2.541, 11.691], [-12.745, 2.516, 11.736], [-5.548, 5.36, 12.053], [-14.601, 5.399, 12.048], [-0.94, 3.506, 11.983], [-10.085, 3.523, 12.004], [-2.911, 4.821, 12.286], [-12.081, 4.797, 12.299], [-7.542, 4.063, 12.289], [-16.578, 4.108, 12.227], [-4.565, 1.152, 13.398], [-13.672, 1.123, 13.494], [-9.006, 1.797, 13.288], [-18.133, 1.886, 13.44], [-2.125, 0.734, 13.643], [-11.154, 0.634, 13.579], [-6.646, 2.422, 13.76], [-15.725, 2.435, 13.669], [-18.925, 6.518, 15.97], [-19.62, 9.908, 14.771], [-21.669, 8.084, 15.852], [-24.379, 6.696, 15.966], [-22.371, 10.681, 14.886], [-24.658, 9.726, 16.167], [-27.342, 8.782, 15.928], [-29.842, 7.395, 16.033], [-26.718, 11.341, 14.679], [-29.804, 10.195, 15.066], [-32.365, 8.875, 15.803], [-35.408, 9.032, 16.001], [-32.335, 11.718, 16.016], [-34.778, 11.577, 14.562], [-18.275, 7.703, 18.575], [-18.298, 10.64, 18.348], [-20.887, 9.404, 18.461], [-23.514, 8.089, 18.534], [-20.894, 6.404, 18.296], [-23.475, 11.069, 18.55], [-26.19, 9.84, 18.674], [-28.752, 8.439, 18.618], [-26.198, 6.838, 18.444], [-28.668, 11.343, 17.934], [-31.26, 10.186, 18.458], [-33.887, 8.932, 18.546], [-31.383, 7.212, 18.583], [-33.983, 11.893, 18.56], [-19.208, 6.317, 21.202], [-19.208, 9.284, 21.202], [-21.814, 8.013, 21.202], [-24.42, 6.741, 21.202], [-21.814, 10.98, 21.202], [-24.42, 9.708, 21.202], [-27.025, 8.437, 21.202], [-29.631, 7.165, 21.202], [-27.025, 11.404, 21.202], [-29.631, 10.132, 21.202], [-32.237, 8.86, 21.202], [-34.843, 7.589, 21.202], [-32.237, 11.828, 21.202], [-34.843, 10.556, 21.202], [-18.34, 7.73, 23.987], [-18.34, 10.697, 23.987], [-20.945, 9.426, 23.987], [-23.551, 8.154, 23.987], [-20.945, 6.458, 23.987], [-23.551, 11.121, 23.987], [-26.157, 9.85, 23.987], [-28.763, 8.578, 23.987], [-26.157, 6.882, 23.987], [-28.763, 11.545, 23.987], [-31.368, 10.273, 23.987], [-33.974, 9.002, 23.987], [-31.368, 7.306, 23.987], [-33.974, 11.969, 23.987]]}, "work_of_adhesion_is_capped": "The calculated work to part is larger than the metal's own work of cohesion, so the work of adhesion is the latter. The work to part is the interface's, and a margin of under about 0.1 J/m² doesn't settle which would break first.", "notes_on_the_results": {"warnings": ["The first layer's atoms have moved sideways against one another by 0.5 Å in rms, so that layer has turned or rearranged under the rest of the film, and the results are for that structure. In PET-MAD this placing takes 1.22 J/m² to part, against a median of 1.22 for all 16."]}, "run_times": ["search of a film's placings with PET-MAD (120 atoms): 126 s on 16 vCPUs (AMD EPYC).", "r²SCAN+rVV10 relaxation of a slab, 5 runs (56 to 120 atoms): 105 to 994 s each on 16 vCPUs (Intel Xeon)."]}